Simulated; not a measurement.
{"material": "amorphous La₀.₉Al₀.₁O₀.₉₁N₀.₃₉ on Si", "family": "amorphous insulators on silicon, germanium and other cubic channels", "design": {"channel": "Si", "host": "La", "guest": "Al", "share": 0.1, "nitrogen": 0.3}, "what": "band alignment of amorphous La₀.₉Al₀.₁O₀.₉₁N₀.₃₉ and Si(001), as the mean of 10 stacks", "method": "A stack is periodic, with two abrupt interfaces on Si(001), and has no native oxide, interlayer, hydrogen or fixed charge. The insulator has just enough extra anions to take the electrons of the faces' cut bonds. The insulator was melted and quenched between the faces by the learned potential PET-MAD, with every mass set to 25 u, under restraints that keep the channel whole, its back bonds free of anions, the anions apart and the film unpolarised. Then r²SCAN relaxed it for up to about eight steps at one k-point, with the channel's inner planes held, and lined up the two sides by the potentials at their atoms. The insulator's edges are medians over 6 cells of the glass alone, which PET-MAD quenched and r²SCAN relaxed. They are from PBE0 with 1/ε∞ of exact exchange, in one snapshot of PET-MAD's zero-point and 300 K vibrations. The channel's edges are HSE06's at r²SCAN's lattice, with the valence edge raised as spin–orbit coupling raises r²SCAN's. The code is our DFT code, but for the channel's lattice and spin–orbit shift and the glass's ε∞, which are VASP's. The optical permittivity is from r²SCAN in VASP.", "check_against_measurements": {"summary": "This method failed its check, against internal photoemission from one group on 12 channels and photoemission from seven groups on silicon. Between channels, a change in the insulator's conduction edge over the channel's valence edge was 0.68 eV off (root mean square), where 0.5 was allowed and predicting no change gives 0.70. A change of insulator was 0.69 eV off for electrons, against 0.64, and 0.87 for holes, against 0.92. Without silica, both were about twice as far off as predicting no change. Against internal photoemission, the conduction edges of insulators other than silica lay 0.5 eV too low on silicon, on average, and 0.5 eV too high on germanium. Barriers for holes were 0.7 eV too high on average, and Al₂O₃'s and HfO₂'s on silicon 0.9 to 2.3 eV too high. Nine of the alloy channels weren't compared, SiGe among them. The channel's gap, which the barrier for electrons subtracts, is unchecked, as are the density, the permittivity and the bonds.", "properties": {}}, "caveats": ["The potential feels no long-range field, and it sets where the ions near the interface end up, and so the interface's dipole. Melting eight pairs again in r²SCAN moved their mean barriers by up to 0.7 eV, and the standard errors leave that out.", "A stack has a gap if r²SCAN gives it over 0.3 eV at its one k-point. The others are averaged in, and the mean is unsound if they are the majority.", "By our own rule, a cell is partly crystallised if its cations' strongest Bragg peak is over half a perfect crystal's. Glassy ones have 0.15 to 0.4 of it, and some lie between.", "The hybrid's gaps of these glasses can miss those of real films by about 2 eV either way. Silica's is 9.9 eV against a measured 8.9 (Afanas'ev and Stesmans, 2000)."], "against_photoemission": "This very pair wasn't compared. In the check's AlLaO₃ on Si, the insulator's conduction edge over the channel's valence edge is within 0.1 eV of one group's measured value, and the barrier for holes is 0.36 eV above what follows from that group's gap of the insulator. Nitrogen moves the valence edge, and this design may miss by another amount.", "percent_of_stacks_with_a_gap": 100.0, "channel_gap_ev": 1.117, "values": {"electron_barrier_ev": 0.643, "hole_barrier_ev": 1.344, "insulator_gap_ev": 3.104, "density_g_cm3": 5.686, "optical_permittivity": 4.896}, "standard_errors_of_sampling": {"electron_barrier_ev": 0.137, "hole_barrier_ev": 0.113, "insulator_gap_ev": 0.106, "density_g_cm3": 0.076, "optical_permittivity": 0.065}, "standard_deviation_between_stacks_ev": 0.335, "with_the_glass_edges_from": {"r2scan": {"electron_barrier_ev": 0.252, "hole_barrier_ev": 0.744}, "hse06": {"electron_barrier_ev": 0.497, "hole_barrier_ev": 1.216}, "dielectric_dependent_pbe0_at_rest": {"electron_barrier_ev": 0.721, "hole_barrier_ev": 1.409}}, "partly_crystallised_but_counted_with_the_rest": {"stacks": "1 of 10", "cells_of_the_glass": "1 of 6"}, "definitions": "The barrier for holes is the channel's valence edge less the insulator's, and that for electrons is the insulator's conduction edge less the channel's. By our own rule, the glass's valence edge passes over one filled level for every 20 anions, which in oxides usually puts it 0.2 to 0.7 eV under the highest, and with nitrogen can put it further. Its conduction edge passes over up to as many empty levels that are spread over fewer than ten atoms.", "run_times": ["r²SCAN and HSE06 on the channel's crystal in our DFT code (8 atoms): 26 s on 16 vCPUs (Intel Xeon).", "melt, quench and vibrations of the glass with PET-MAD, 6 runs (92 atoms): 1,644 to 2,955 s each on 4 vCPUs (AMD EPYC).", "r²SCAN relaxation of the glass in our DFT code, 6 runs (92 atoms): 288 to 841 s each on 16 vCPUs (AMD EPYC, Intel Xeon).", "levels of the glass in our DFT code, once with HSE06 and twice with dielectric-dependent PBE0, 6 runs (92 atoms): 302 to 746 s each on 16 vCPUs (AMD EPYC, Intel Xeon).", "melt and quench of the insulator on the channel with PET-MAD, 10 runs (208 atoms): 498 to 1,017 s each on 16 vCPUs (AMD EPYC, Intel Xeon).", "r²SCAN relaxation of the stack in our DFT code, 10 runs (208 atoms): 173 to 416 s each on 16 vCPUs (AMD EPYC, Intel Xeon)."]}